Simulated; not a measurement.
{"formula": "AgInGeS3", "space_group": "Cmcm", "property": "spin–orbit splittings at the band edges", "method": {"name": "r²SCAN with spin–orbit coupling", "program": "dft", "known_error": "In our tests on 11 semiconductors with no atom heavier than tellurium, r²SCAN's split-off energies were typically 5% under the measured ones (in Carrier and Wei, arXiv:cond-mat/0403409), while its gaps are usually too narrow, and its spin splittings have had only one test against measurement (Sakano et al., arXiv:1205.3005)."}, "notes": ["The bands, and so the gap, were made self-consistent with spin–orbit coupling, with no atom moved.", "The crystal has an inversion, which with time reversal keeps every level twofold, so no band's spins are split.", "Coordinates of k are in the reciprocal axes of the conventional cell.", "The remaining notes are on the crystal's structure and ground state.", "r²SCAN puts Cu's and Ag's filled d levels too high, so such a compound's gap is typically 0.6 to 1.1 eV too narrow, and can close."], "structure": {"cell": {"a": 3.696, "b": 13.785, "c": 10.234}, "sites": [["Ag", "4c", 0, 0.3324, 0.25], ["In", "4a", 0, 0, 0], ["Ge", "4c", 0, 0.6694, 0.25], ["S", "4c", 0, 0.0527, 0.25], ["S", "8f", 0, 0.3693, 0.0187]], "relaxed_in": "r²SCAN", "starting_structure": "a calculated one from the Open Quantum Materials Database"}, "values": {"r²SCAN_gap_without_the_coupling_eV": 1.22, "r²SCAN_gap_with_the_coupling_eV": 1.21, "valence_top_at": "near k = (0, 0, 0.29)", "conduction_bottom_at": "Γ", "valence_spin_splitting_meV": 0, "valence_spin_splitting_coefficient_α_eV_Å": 0, "conduction_spin_splitting_meV": 0, "conduction_spin_splitting_coefficient_α_eV_Å": 0}, "ground_state": {"method": "r²SCAN", "program": "dft", "energy_above_hull_meV_per_atom": 97, "magnetic_order": "none"}, "notes_on_the_results": {"notes": ["Without the coupling, neither edge is a threefold level that lies clear of the other bands, so no split-off energy is given."]}, "run_times": {"this_property": ["r²SCAN+SOC single point with band energies (12 atoms, 48 k-points, with a search for the band edges over many further k-points): 22 s on 16 vCPUs (Intel Xeon)."]}}